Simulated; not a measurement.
{"formula": "RbZnUTe3", "space_group": "P2_1/m", "property": "electric field gradients and quadrupole couplings", "method": {"name": "r²SCAN+rVV10", "program": "dft", "known_error": "In our tests on 74 crystals, none a known magnet or with a U, 83 quadrupole couplings lay typically 10% from the measured ones, but small ones can be far off, and in four salts with nearly degenerate d orbitals Fe's Mössbauer splittings were mostly 1.6 to 3 times too large."}, "notes": ["The gradients are for atoms at rest. Vzz is the tensor's principal value of largest size. A coupling is the size of eQVzz/h, for the isotope's tabulated quadrupole moment Q (Stone, IAEA, INDC(NDS)-0833, 2021). A site's number counts its element's sites in the structure's order.", "Spin–orbit coupling is left out, which can move the gradients at and beside U and Te. In our tests it moved some heavy elements' by next to nothing, and Bi's in Bi₂Se₃ by over half.", "The gradients are those of the magnetic state, whose order, uneven filling of the orbitals or slight distortion can give a site a gradient or an asymmetry that the structure's symmetry forbids. Where it makes a site's atoms differ, the largest is given. An NQR line leaves out the hyperfine field of that order, which would split it.", "The remaining notes are on the crystal's structure and ground state.", "A partly filled 5f shell has several states in r²SCAN, and a calculation can end in one that is up to 0.1 eV per atom above the lowest, with another gap and another ranking of the magnetic orders.", "The ground state's moments on uranium are the spins alone, without the orbital moments that spin–orbit coupling brings. The real moments on uranium, and their order, may be quite different, or they may vanish.", "With spin–orbit coupling a gap in r²SCAN+rVV10 is usually too narrow, so it needn't be nearer the real one than the gap without.", "r²SCAN+rVV10 can choose the wrong magnetic order, or give one to a crystal that really has none."], "caution": "Some of these results are doubtful; see the notes after them.", "values": {"sites": {"Rb": {"Vzz_1e21_V_per_m2": -1.54, "asymmetry": 0.89, "isotope": "87Rb", "quadrupole_coupling_size_MHz": 4.97, "highest_NQR_line_MHz": 2.8}, "Zn": {"Vzz_1e21_V_per_m2": -1.86, "asymmetry": 0.06, "Vzz_axis": "towards a neighbouring Te", "isotope": "67Zn", "quadrupole_coupling_size_MHz": 5.48, "highest_NQR_line_MHz": 1.64}, "U": {"Vzz_1e21_V_per_m2": null}, "Te1": {"Vzz_1e21_V_per_m2": 26.0, "asymmetry": 0.02}, "Te2": {"Vzz_1e21_V_per_m2": -1.51, "asymmetry": 0.2}, "Te3": {"Vzz_1e21_V_per_m2": -14.2, "asymmetry": 0.82}}}, "structure": {"cell": {"a": 9.925, "b": 4.443, "c": 10.439, "beta": 107.97}, "sites": [["Rb", "2e", 0.2095, 0.25, 0.2473], ["Zn", "2e", 0.0835, 0.25, 0.6131], ["U", "2e", 0.6737, 0.25, 0.1402], ["Te", "2e", 0.1011, 0.25, 0.8677], ["Te", "2e", 0.5363, 0.25, 0.8265], ["Te", "2e", 0.8034, 0.25, 0.4664]], "relaxed_in": "r²SCAN+rVV10", "starting_structure": "a calculated one from the Alexandria database"}, "ground_state": {"method": "r²SCAN+rVV10", "program": "dft", "energy_above_hull_meV_per_atom": 36, "magnetic_order": "ferromagnetic"}, "notes_on_the_results": {"notes": ["In 10²¹ V/m², Vzz comes out as +8.63 (asymmetry 0.62) at U. That isn't given as a value, since the f shell may be partly filled, and this calculation can't be relied on for which of its orbitals are filled.", "Where the asymmetry is near 1, Vzz's sign and axis say little.", "The remaining notes are on the crystal's structure and ground state.", "The gap depends on the magnetic order: on the k-points of the final runs in r²SCAN+rVV10, an order with opposed spins at +1.2 meV per U has a gap about 0.3 eV wider than the given order's.", "In r²SCAN+rVV10, a gap as narrow as this crystal's is often half the real one, or less."]}, "run_times": {"this_property": ["r²SCAN+rVV10 single point with electric field gradients (12 atoms, 120 k-points, spin-polarised): 2.8 min on 16 vCPUs (Intel Xeon)."]}}